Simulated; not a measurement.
{"series": "on α-cristobalite SiO₂(101) with 4.9 single silanols per nm²: first FeL₂ binds at O–H and loses L as HL; and in this step N₂H₄ replaces the grafted group's L with NHNH₂, releasing HL", "what_changes": "the ligand L", "about": "These values are gathered from the members' own records, and the series may have further members that aren't given here. A pair of members is compared in the methods that have both. The methods disagree on it if two put it in opposite orders, each by more than any stated margin, and it's otherwise too close to tell if one is within that margin. Signs are counted likewise. A percentage is null where the mean size is within the margin. Agreement between methods doesn't show that they're right.", "quantities": [{"quantity": "the adsorption energy, in eV", "methods_and_checks": ["Plane-wave PAW DFT on slabs in the DFT code, with no zero-point terms. A learned potential proposed the structures, r²SCAN+rVV10 converged them, and any other method is a single point on those. This sort of step missed our check against measurements. Against 4 measured apparent activation energies, of silanes with silica's OH and of water with Al–CH₃, with zero-point terms added, r²SCAN+rVV10 was off by 0.27 eV on average (31% of their mean size), and too low in 2. On the same structures the error was 0.26 eV (30%) in HSE06-D3(BJ), 0.28 eV (33%) in rev-vdW-DF2, 0.48 eV (56%) in RPBE. Of 5 differences over 0.3 eV between those cases, r²SCAN+rVV10 had the right sign in 3, and was off by 0.45 eV (55%) on average. One reference was measured in supercritical CO₂, and one is our slope through two measured rates. No barrier of a metal precursor, or on a nitride, was checked. As a rough test of energies, one molecule's ligand exchanges in r²SCAN+rVV10 released this share of a whole cycle's measured heat, which includes the film's condensation: 72% for Al₂O₃. RPBE has no dispersion term, so can put a state that dispersion binds, as it does a large adsorbed molecule, far too high. The methods' agreement is therefore also counted without it."], "members": [{"member": "Cp", "note": "Its own record lists a doubt.", "r²SCAN+rVV10": -1.1, "HSE06-D3(BJ)": -1.11, "rev-vdW-DF2": -1.06, "RPBE": -0.66, "ωB97M-V": -1.02}, {"member": "iPr-amd", "r²SCAN+rVV10": -1.15, "HSE06-D3(BJ)": -1.1, "rev-vdW-DF2": -1.03, "RPBE": -0.53, "ωB97M-V": -1.09}], "agreement": {"margin": 0.03, "all methods but RPBE": {"on_each_member's_sign": {"agree": 2, "disagree": 0}, "on_each_pair's_order": {"agree": 0, "disagree": 0, "too_close_to_tell": 1}}, "all methods": {"on_each_member's_sign": {"agree": 2, "disagree": 0}, "on_each_pair's_order": {"agree": 0, "disagree": 1}}, "HSE06-D3(BJ) against r²SCAN+rVV10": {"on_each_member's_sign": {"agree": 2, "disagree": 0}, "on_each_pair's_order": {"agree": 0, "disagree": 0, "too_close_to_tell": 1}, "mean_difference": 0.02, "mean_absolute_difference_as_percent_of_the_mean_size": 2.7, "mean_absolute_difference_in_changes_between_members_as_percent_of_their_mean_size": 120.0}, "rev-vdW-DF2 against r²SCAN+rVV10": {"on_each_member's_sign": {"agree": 2, "disagree": 0}, "on_each_pair's_order": {"agree": 0, "disagree": 0, "too_close_to_tell": 1}, "mean_difference": 0.08, "mean_absolute_difference_as_percent_of_the_mean_size": 7.1, "mean_absolute_difference_in_changes_between_members_as_percent_of_their_mean_size": 160.0}, "ωB97M-V against r²SCAN+rVV10": {"on_each_member's_sign": {"agree": 2, "disagree": 0}, "on_each_pair's_order": {"agree": 1, "disagree": 0}, "mean_difference": 0.07, "mean_absolute_difference_as_percent_of_the_mean_size": 6.2, "mean_absolute_difference_in_changes_between_members_as_percent_of_their_mean_size": 40.0}, "RPBE against r²SCAN+rVV10": {"on_each_member's_sign": {"agree": 2, "disagree": 0}, "on_each_pair's_order": {"agree": 0, "disagree": 1}, "mean_difference": 0.53, "mean_absolute_difference_as_percent_of_the_mean_size": 47.1, "mean_absolute_difference_in_changes_between_members_as_percent_of_their_mean_size": 360.0}}}, {"quantity": "the reaction energy, in eV", "methods_and_checks": ["Plane-wave PAW DFT on slabs in the DFT code, with no zero-point terms. A learned potential proposed the structures, r²SCAN+rVV10 converged them, and any other method is a single point on those. This sort of step missed our check against measurements. Against 4 measured apparent activation energies, of silanes with silica's OH and of water with Al–CH₃, with zero-point terms added, r²SCAN+rVV10 was off by 0.27 eV on average (31% of their mean size), and too low in 2. On the same structures the error was 0.26 eV (30%) in HSE06-D3(BJ), 0.28 eV (33%) in rev-vdW-DF2, 0.48 eV (56%) in RPBE. Of 5 differences over 0.3 eV between those cases, r²SCAN+rVV10 had the right sign in 3, and was off by 0.45 eV (55%) on average. One reference was measured in supercritical CO₂, and one is our slope through two measured rates. No barrier of a metal precursor, or on a nitride, was checked. As a rough test of energies, one molecule's ligand exchanges in r²SCAN+rVV10 released this share of a whole cycle's measured heat, which includes the film's condensation: 72% for Al₂O₃. RPBE has no dispersion term, so can put a state that dispersion binds, as it does a large adsorbed molecule, far too high. The methods' agreement is therefore also counted without it."], "members": [{"member": "Cp", "note": "Its own record lists a doubt.", "r²SCAN+rVV10": 0.6, "HSE06-D3(BJ)": 0.55, "rev-vdW-DF2": 0.53, "RPBE": 0.49, "ωB97M-V": 0.56}, {"member": "iPr-amd", "r²SCAN+rVV10": 0.69, "HSE06-D3(BJ)": 0.8, "rev-vdW-DF2": 0.62, "RPBE": 0.02, "ωB97M-V": 0.82}], "agreement": {"margin": 0.03, "all methods but RPBE": {"on_each_member's_sign": {"agree": 2, "disagree": 0}, "on_each_pair's_order": {"agree": 1, "disagree": 0}}, "all methods": {"on_each_member's_sign": {"agree": 1, "disagree": 0, "too_close_to_tell": 1}, "on_each_pair's_order": {"agree": 0, "disagree": 1}}, "HSE06-D3(BJ) against r²SCAN+rVV10": {"on_each_member's_sign": {"agree": 2, "disagree": 0}, "on_each_pair's_order": {"agree": 1, "disagree": 0}, "mean_difference": 0.03, "mean_absolute_difference_as_percent_of_the_mean_size": 12.4, "mean_absolute_difference_in_changes_between_members_as_percent_of_their_mean_size": 177.8}, "rev-vdW-DF2 against r²SCAN+rVV10": {"on_each_member's_sign": {"agree": 2, "disagree": 0}, "on_each_pair's_order": {"agree": 1, "disagree": 0}, "mean_difference": -0.07, "mean_absolute_difference_as_percent_of_the_mean_size": 10.9, "mean_absolute_difference_in_changes_between_members_as_percent_of_their_mean_size": 0.0}, "ωB97M-V against r²SCAN+rVV10": {"on_each_member's_sign": {"agree": 2, "disagree": 0}, "on_each_pair's_order": {"agree": 1, "disagree": 0}, "mean_difference": 0.045, "mean_absolute_difference_as_percent_of_the_mean_size": 13.2, "mean_absolute_difference_in_changes_between_members_as_percent_of_their_mean_size": 188.9}, "RPBE against r²SCAN+rVV10": {"on_each_member's_sign": {"agree": 1, "disagree": 0, "too_close_to_tell": 1}, "on_each_pair's_order": {"agree": 0, "disagree": 1}, "mean_difference": -0.39, "mean_absolute_difference_as_percent_of_the_mean_size": 60.5, "mean_absolute_difference_in_changes_between_members_as_percent_of_their_mean_size": 622.2}}}]}